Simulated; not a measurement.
{"formula": "Y3MgAgAu2Ga2", "space_group": "Amm2", "property": "Mössbauer parameters", "of": {"nucleus": "197Au"}, "method": {"name": "r²SCAN", "program": "dft", "known_error": "Those of linear gold(I) were 11 to 38% too small, and those of square-planar gold(III) up to 1.9 mm/s off, most of all where the measured one is near zero."}, "notes": ["Spin–orbit coupling is left out, which can move the gradients at and beside Au. In our tests it moved some heavy elements' by next to nothing, and Bi's in Bi₂Se₃ by over half.", "The line was fitted to shifts from −1.47 to +2.45 mm/s, so one outside that range may be further off."], "values": {"sites": {"Au": {"isomer_shift_mm_per_s": null, "quadrupole_splitting_mm_per_s": 2.41, "Vzz_1e21_V_per_m2": 22.3, "asymmetry": 0.35, "Vzz_axis": "along a"}}}, "structure": {"cell": {"a": 3.908, "b": 13.086, "c": 7.526}, "sites": [["Y", "2a", 0, 0, 0], ["Y", "4d", 0, 0.2099, 0.392], ["Mg", "2b", 0.5, 0, 0.3504], ["Ag", "2a", 0, 0, 0.6046], ["Au", "4e", 0.5, 0.1639, 0.0986], ["Ga", "4e", 0.5, 0.1293, 0.7177]], "relaxed_in": "r²SCAN", "starting_structure": "a calculated one from the Open Quantum Materials Database"}, "ground_state": {"method": "r²SCAN", "program": "dft", "energy_above_hull_meV_per_atom": 41, "magnetic_order": "none"}, "notes_on_the_results": {"notes": ["The parameters are for atoms at rest. Velocities are for the γ ray of 77.3 keV. The splitting has the sign of eQVzz, for the ground level's tabulated quadrupole moment Q of +547 mb (Stone, IAEA, INDC(NDS)-0833, 2021).", "At Au the isomer shift comes out as +6.27 mm/s.", "By Löwdin's projections in the DFT code, Au's d orbitals hold 9.55 electrons, and dxy + dx²−y² − (dxz + dyz)/2 − dz² is 0.00, with z along the axis of Vzz. These counts move charge from anions to cations, so they compare only between sites with like neighbours, and to about 0.03 electron. A positive imbalance makes Vzz more positive, but uneven p orbitals, which aren't counted, often outweigh it.", "The isomer shift is against a source in Pt, from the density at the nucleus by a straight line that is fitted to the measured shifts of 12 sites. It misses those by nearly a fifth of their range, so the shift isn't given as a value."]}, "run_times": {"this_property": ["r²SCAN single point with electric field gradients (9 atoms, 2,112 k-points): 98 s on 4 vCPUs (Intel Xeon).", "r²SCAN single point with electric field gradients on a coarser k-mesh as a check (9 atoms, 1,040 k-points): 2.2 min on 4 vCPUs (Intel Xeon).", "r²SCAN single point (9 atoms, 480 k-points): 57 s on 4 vCPUs (AMD EPYC).", "Together these used 19 vCPU-minutes."]}}